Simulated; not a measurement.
{"formula": "FePt3", "space_group": "Pmmn", "property": "magnetic moments under pressure", "method": {"name": "r²SCAN, from cells of slightly less and more volume with the shape and atoms relaxed, at 0 K", "program": "dft", "known_error": "In our tests of r²SCAN on three strongly magnetic metals, the net moment's fall with pressure was within 12% of the measured one in two of them, but three times too small in YFe₂, and in 29 crystals whose d ln m/d ln V was 1 or more, another meta-GGA found no magnetic order in half, and typically differed by a factor of two in the rest."}, "notes": ["The values leave out spin–orbit coupling.", "The remaining notes are on the crystal's structure and ground state.", "r²SCAN puts the magnetic metals Cr, Fe and Co too low in energy beside many of their compounds, so one that has been made can seem unstable, most of all where that element is among its competing phases.", "r²SCAN can give a metal moments that are too large, or that the real one lacks, and can choose the wrong order."], "values": {"log_moment_slope_with_log_volume": 0.36, "hydrostatic_bulk_modulus_GPa": 242}, "structure": {"origin_choice": 2, "cell": {"a": 4.465, "b": 5.519, "c": 4.777}, "sites": [["Fe", "2a", 0.25, 0.25, 0.17], ["Pt", "2b", 0.25, 0.75, 0.1643], ["Pt", "4e", 0.25, 0.0036, 0.6697]], "relaxed_in": "r²SCAN", "starting_structure": "a calculated one from the Alexandria database"}, "ground_state": {"method": "r²SCAN", "program": "dft", "energy_above_hull_meV_per_atom": 64, "magnetic_order": "ferromagnetic"}, "notes_on_the_results": {"notes": ["With 2% less and more volume (steps of 0.02 in ln V), and the shape and atoms relaxed, in the same magnetic order, the pressure changes by +5.09 and −4.59 GPa, which is a bulk modulus of 242 GPa. Each 1% of volume changes a by 0.32%, b by 0.35% and c by 0.33%.", "The integral of the spin density's size, which is 1.24 μB per atom, changes by −0.74% when squeezed and by +0.69% when stretched, so d ln m/d ln V is 0.36. The net moment changes by −0.030 and +0.028 μB per formula unit.", "The remaining notes are on the crystal's structure and ground state.", "The crystal lies 64 meV per atom above another structure of this formula, a measured one (COD 9013737) in space group Pm-3m."]}, "run_times": {"this_property": ["r²SCAN relaxation in a fixed cell, 8 runs (8 atoms, 756 k-points, spin-polarised): from 10 s (2 steps) to 39 s (3 steps) on 16 vCPUs, summing to 3.9 min."]}}